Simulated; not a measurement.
{"material": "Pd(111) on Zr-ended ZrB₂(0001) (aluminium diboride structure)", "family": "metal films on ceramics with which they would react", "design": {"metal": "Pd(111)", "substrate": "ZrB2(0001):Zr"}, "interface": "Pd(111) on Zr-ended ZrB₂(0001) (aluminium diboride structure)", "metal_structure": "fcc", "model": "A clean film on a clean face, at 0 K. It is strained to a common cell with at least six of its atoms to a layer, and never to a smaller one or a multiple of that, even where the two lattices match, so it usually meets the face at many different sites. The work of adhesion is the work to part them, or twice the metal's surface energy if that is less. The contact angle follows from it by the Young–Dupré equation.", "method": "r²SCAN+rVV10 with PAW at 450 eV, in the DFT code. The learned potential PET-MAD searched for the face's reconstruction and the film's placing, and DFT relaxed the lowest that it found, with the ceramic's lower half held and the film's outer layers rigid. There is no dipole correction. Each material's crystal and surface energy, and an insulator's band edges, were calculated once beforehand, and aren't among this design's timed runs.", "check_against_measurements": {"summary": "This method failed its check. On 45 pairs that would react, changes in the work of adhesion were 1.3 J/m² from those of liquid drops, mostly read at second hand, where 0.45 was allowed and predicting none gives 0.94. Under half of the large changes had the right sign. The drops' works were divided by 0.78, for temperature. A real drop lies on the products of its reaction, while this film lies on the unreacted crystal. The angle was not scored, and the height and any barrier are unchecked.", "properties": {}}, "work_of_adhesion_J_per_m2": 3.78, "work_to_part_J_per_m2": 5.52, "work_to_part_before_sides_relax_J_per_m2": 5.63, "work_to_part_by_PET_MAD_J_per_m2": 4.76, "given_back_as_sides_relax_J_per_m2": {"film": 0.09, "ceramic": 0.02}, "contact_angle_degrees": 0, "metal_surface_energy_J_per_m2": 1.89, "ceramic_surface_energy_mean_of_both_faces_J_per_m2": 4.35, "first_layer_above_highest_ceramic_atom_angstrom": 2.29, "first_layer_to_nearest_ceramic_atom": {"Pd–B": {"least_angstrom": 3.94, "mean_angstrom": 4.13, "film_atoms": 9, "film_atoms_near_the_least": 8, "near_means_within_angstrom": 0.35}, "Pd–Zr": {"least_angstrom": 2.49, "mean_angstrom": 2.63, "film_atoms": 9, "film_atoms_near_the_least": 8, "near_means_within_angstrom": 0.35}}, "in_the_top_angstrom_of_a_cell_of_the_bare_face": "1 Zr", "area_angstrom2": 60.7, "film_principal_strains": [0.014, 0.014], "angle_as_laid_between_film_shortest_in_plane_bond_and_face_shortest_repeat_degrees": 19.1, "k_mesh": [4, 4, 1], "structure_relaxed_by_PET_MAD": {"cell_angstrom": [[-6.328, -5.48, 0.0], [1.582, -8.22, 0.0], [0.0, 0.0, 28.832]], "elements": ["B", "B", "B", "B", "B", "B", "B", "B", "B", "B", "B", "B", "B", "B", "Zr", "Zr", "Zr", "Zr", "Zr", "Zr", "Zr", "B", "B", "B", "B", "B", "B", "B", "B", "B", "B", "B", "B", "B", "B", "Zr", "Zr", "Zr", "Zr", "Zr", "Zr", "Zr", "B", "B", "B", "B", "B", "B", "B", "B", "B", "B", "B", "B", "B", "B", "Zr", "Zr", "Zr", "Zr", "Zr", "Zr", "Zr", "Pd", "Pd", "Pd", "Pd", "Pd", "Pd", "Pd", "Pd", "Pd", "Pd", "Pd", "Pd", "Pd", "Pd", "Pd", "Pd", "Pd", "Pd", "Pd", "Pd", "Pd", "Pd", "Pd", "Pd", "Pd", "Pd", "Pd", "Pd", "Pd", "Pd", "Pd", "Pd", "Pd", "Pd", "Pd", "Pd"], "positions_angstrom": [[-3.163, -9.134, 5.5], [-4.745, -6.394, 5.5], [-1.581, -6.393, 5.5], [-3.163, -3.653, 5.5], [0.001, -3.653, 5.5], [0.001, -9.134, 5.5], [-4.745, -11.874, 5.5], [-1.583, -10.046, 5.5], [-3.165, -7.306, 5.5], [-0.001, -7.306, 5.5], [-1.583, -4.566, 5.5], [-4.746, -10.046, 5.5], [-0.001, -1.826, 5.5], [-4.747, -4.566, 5.5], [-3.164, -10.96, 7.142], [-4.746, -8.22, 7.142], [-1.582, -8.22, 7.142], [-3.164, -5.48, 7.142], [0.0, -5.48, 7.142], [-1.582, -2.74, 7.142], [-4.746, -13.7, 7.142], [-3.164, -9.134, 8.954], [-4.746, -6.394, 8.954], [-1.582, -6.393, 8.954], [-3.164, -3.653, 8.954], [0.0, -3.653, 8.954], [0.0, -9.134, 8.954], [-4.746, -11.874, 8.954], [-1.582, -10.047, 8.954], [-3.164, -7.307, 8.954], [0.0, -7.307, 8.954], [-1.582, -4.567, 8.954], [-4.746, -10.047, 8.954], [0.0, -1.827, 8.954], [-4.746, -4.567, 8.954], [-3.165, -10.958, 10.731], [-4.747, -8.219, 10.731], [-1.581, -8.218, 10.73], [-3.163, -5.479, 10.731], [0.001, -5.479, 10.736], [-1.582, -2.74, 10.73], [0.001, 0.003, 10.731], [-3.168, -9.126, 12.51], [-4.745, -6.391, 12.498], [-1.578, -6.397, 12.514], [-3.166, -3.657, 12.51], [-0.006, -3.653, 12.515], [0.007, -9.131, 12.51], [-4.742, -11.866, 12.515], [-1.581, -10.044, 12.497], [-3.16, -7.309, 12.511], [0.009, -7.304, 12.514], [-1.583, -4.571, 12.514], [-4.749, -10.038, 12.515], [-0.004, -1.824, 12.51], [-4.742, -4.558, 12.511], [-3.153, -10.927, 14.234], [-4.765, -8.196, 14.242], [-1.559, -8.237, 14.233], [-3.166, -5.504, 14.241], [0.002, -5.48, 14.258], [-1.606, -2.743, 14.233], [1.614, -8.208, 14.242], [-2.153, -7.143, 16.54], [-2.552, -4.399, 16.538], [-1.563, -10.017, 16.484], [0.019, -5.434, 16.773], [-0.372, -2.706, 16.541], [0.384, -8.187, 16.545], [-4.112, -9.23, 16.546], [-4.729, -6.365, 16.488], [-3.756, -11.966, 16.549], [-2.604, -8.784, 18.817], [-3.168, -6.019, 18.837], [-2.106, -11.529, 18.816], [-0.538, -6.985, 18.886], [-1.046, -4.19, 18.886], [0.017, -9.722, 18.818], [-4.694, -10.634, 18.888], [-5.215, -7.884, 18.838], [-4.223, -13.4, 18.841], [-3.147, -10.314, 21.086], [-3.675, -7.574, 21.086], [-4.202, -4.834, 21.086], [-1.038, -8.488, 21.086], [-1.565, -5.748, 21.086], [-2.093, -3.008, 21.086], [1.071, -6.661, 21.086], [0.544, -3.921, 21.086], [0.017, -1.181, 21.086], [-2.093, -7.27, 23.332], [-2.62, -4.53, 23.332], [-1.565, -10.01, 23.332], [0.017, -5.443, 23.332], [-0.511, -2.703, 23.332], [0.544, -8.183, 23.332], [-4.202, -9.097, 23.332], [-4.729, -6.357, 23.332], [-3.675, -11.837, 23.332]]}, "structure_relaxed_by_DFT": {"cell_angstrom": [[-6.328, -5.48, 0.0], [1.582, -8.22, 0.0], [0.0, 0.0, 28.832]], "elements": ["B", "B", "B", "B", "B", "B", "B", "B", "B", "B", "B", "B", "B", "B", "Zr", "Zr", "Zr", "Zr", "Zr", "Zr", "Zr", "B", "B", "B", "B", "B", "B", "B", "B", "B", "B", "B", "B", "B", "B", "Zr", "Zr", "Zr", "Zr", "Zr", "Zr", "Zr", "B", "B", "B", "B", "B", "B", "B", "B", "B", "B", "B", "B", "B", "B", "Zr", "Zr", "Zr", "Zr", "Zr", "Zr", "Zr", "Pd", "Pd", "Pd", "Pd", "Pd", "Pd", "Pd", "Pd", "Pd", "Pd", "Pd", "Pd", "Pd", "Pd", "Pd", "Pd", "Pd", "Pd", "Pd", "Pd", "Pd", "Pd", "Pd", "Pd", "Pd", "Pd", "Pd", "Pd", "Pd", "Pd", "Pd", "Pd", "Pd", "Pd", "Pd", "Pd"], "positions_angstrom": [[-3.163, -9.134, 5.5], [-4.745, -6.394, 5.5], [-1.581, -6.393, 5.5], [-3.163, -3.653, 5.5], [0.001, -3.653, 5.5], [0.001, -9.134, 5.5], [-4.745, -11.874, 5.5], [-1.583, -10.046, 5.5], [-3.165, -7.306, 5.5], [-0.001, -7.306, 5.5], [-1.583, -4.566, 5.5], [-4.746, -10.046, 5.5], [-0.001, -1.826, 5.5], [-4.747, -4.566, 5.5], [-3.164, -10.96, 7.142], [-4.746, -8.22, 7.142], [-1.582, -8.22, 7.142], [-3.164, -5.48, 7.142], [0.0, -5.48, 7.142], [-1.582, -2.74, 7.142], [-4.746, -13.7, 7.142], [-3.164, -9.134, 8.954], [-4.746, -6.394, 8.954], [-1.582, -6.393, 8.954], [-3.164, -3.653, 8.954], [0.0, -3.653, 8.954], [0.0, -9.134, 8.954], [-4.746, -11.874, 8.954], [-1.582, -10.047, 8.954], [-3.164, -7.307, 8.954], [0.0, -7.307, 8.954], [-1.582, -4.567, 8.954], [-4.746, -10.047, 8.954], [0.0, -1.827, 8.954], [-4.746, -4.567, 8.954], [-3.165, -10.96, 10.734], [-4.746, -8.221, 10.733], [-1.582, -8.219, 10.733], [-3.164, -5.481, 10.733], [-0.0, -5.48, 10.738], [-1.581, -2.741, 10.734], [-0.001, 0.0, 10.733], [-3.167, -9.131, 12.507], [-4.746, -6.394, 12.494], [-1.582, -6.397, 12.508], [-3.166, -3.657, 12.507], [-0.003, -3.655, 12.51], [0.003, -9.134, 12.508], [-4.745, -11.872, 12.51], [-1.582, -10.047, 12.492], [-3.164, -7.31, 12.508], [0.003, -7.308, 12.509], [-1.584, -4.57, 12.509], [-4.748, -10.044, 12.51], [-0.003, -1.826, 12.507], [-4.744, -4.564, 12.508], [-3.154, -10.937, 14.227], [-4.764, -8.2, 14.23], [-1.57, -8.239, 14.226], [-3.173, -5.503, 14.23], [-0.003, -5.486, 14.235], [-1.605, -2.744, 14.225], [1.607, -8.217, 14.231], [-2.139, -7.155, 16.51], [-2.568, -4.41, 16.511], [-1.561, -10.012, 16.427], [0.024, -5.421, 16.727], [-0.4, -2.692, 16.514], [0.407, -8.183, 16.52], [-4.114, -9.198, 16.521], [-4.729, -6.361, 16.449], [-3.737, -11.939, 16.524], [-2.596, -8.777, 18.771], [-3.168, -6.018, 18.794], [-2.115, -11.526, 18.77], [-0.532, -6.979, 18.83], [-1.049, -4.194, 18.833], [0.019, -9.728, 18.771], [-4.698, -10.629, 18.835], [-5.215, -7.888, 18.794], [-4.226, -13.4, 18.796], [-3.148, -10.319, 21.027], [-3.675, -7.579, 21.027], [-4.202, -4.839, 21.027], [-1.039, -8.492, 21.027], [-1.566, -5.752, 21.027], [-2.093, -3.012, 21.027], [1.071, -6.666, 21.027], [0.543, -3.926, 21.027], [0.016, -1.185, 21.027], [-2.093, -7.274, 23.274], [-2.621, -4.534, 23.274], [-1.566, -10.014, 23.274], [0.016, -5.448, 23.274], [-0.511, -2.708, 23.274], [0.543, -8.188, 23.274], [-4.203, -9.101, 23.274], [-4.73, -6.361, 23.274], [-3.675, -11.841, 23.274]]}, "work_of_adhesion_is_capped": "The calculated work to part is larger than the metal's own work of cohesion, so the work of adhesion is the latter. The work to part is the interface's, and a margin of under about 0.1 J/m² doesn't settle which would break first.", "notes_on_the_results": {"warnings": ["By PET-MAD's energies of known phases, these two would react, by 0.19 eV an atom. This is their contact before any new phase has grown."]}, "run_times": ["search of a film's placings with PET-MAD (99 atoms): 32 s on 16 vCPUs (Intel Xeon).", "r²SCAN+rVV10 relaxation of a slab, 5 runs (36 to 99 atoms): 49 to 257 s each on 16 vCPUs (AMD EPYC, Intel Xeon)."]}